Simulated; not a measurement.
{"formula": "Ba3As14", "space_group": "P2_1/c", "property": "point defect", "of": {"defect": "C on As's site", "site": ["As", "4e", 0.2932, 0.5031, 0.1855]}, "method": {"name": "HSE06 supercell at one k-point, with the atoms held where r²SCAN+rVV10 left them after a search in PBEsol, and corrected for its size", "program": "VASP 6.6.1, with our DFT code for the band gap and the permittivities, and pydefect 0.10.1 for the correction"}, "notes": ["VASP then ran HSE06 on six of the defect's structures and on the perfect cell, with the atoms held. Those are the states that were stable in r²SCAN or might become so, and the hybrid hasn't tested any other charge. The valence-band top is the perfect cell's highest level, moved by r²SCAN's step from its k-point to the true top, and the gap of 1.8 eV is HSE06's by our DFT code.", "Only the nearest neighbours are listed, so longer bonds may be left out.", "The remaining notes are on the crystal's structure and ground state.", "The gap in r²SCAN+rVV10 is typically 20 to 30% too narrow, by our tests."], "caution": "Some of these results are doubtful; see the notes after them.", "structure": {"cell": {"a": 6.866, "b": 13.671, "c": 12.18, "beta": 124.09}, "sites": [["Ba", "2a", 0, 0, 0], ["Ba", "4e", 0.1816, 0.1565, 0.3742], ["As", "4e", 0.0409, 0.1437, 0.639], ["As", "4e", 0.2587, 0.2213, 0.1322], ["As", "4e", 0.2932, 0.5031, 0.1855], ["As", "4e", 0.3155, 0.079, 0.8724], ["As", "4e", 0.3438, 0.7183, 0.7202], ["As", "4e", 0.3539, 0.686, 0.5265], ["As", "4e", 0.3899, 0.5595, 0.8238]], "relaxed_in": "r²SCAN+rVV10", "starting_structure": "a measured one from the Crystallography Open Database"}, "values": {"host_band_gap_eV": 1.76, "stable_charges": [3, 1, -1], "transition_levels": [{"charges": "+3/+1", "above_valence_band_eV": 0.17, "below_conduction_band_eV": 1.59}, {"charges": "+1/-1", "above_valence_band_eV": 0.66, "below_conduction_band_eV": 1.09}]}, "ground_state": {"method": "r²SCAN+rVV10", "program": "our DFT code", "energy_above_hull_meV_per_atom": 0, "magnetic_order": "none"}, "notes_on_the_results": {"notes": ["Charges from +3 to −1 were calculated, in a supercell of 68 atoms whose images lie 12.2 Å apart. There, at one mean-value k-point, away from Γ, VASP relaxed 17 defect structures with PBEsol, and then, with r²SCAN+rVV10, the best at each charge that the defect held. A relaxation stops, often at its first step in the second functional, once it is predicted to gain under 4 meV more in the first or 8 meV in the second, and that gain is counted. One that runs out of steps may have up to 50 meV left. The size correction (after Kumagai and Oba) uses a static permittivity of 13.7 to 18.0 by axis. Of three sites it is on the one that is lowest at a charge of −1, by 0.08 and 0.08 eV in PBEsol. Its other charges were started only there, and on another site its levels may differ. Of the seven sites that As has, only three were calculated.", "As the Fermi level rises through the gap, the defect's charge goes from +3 to +1, then −1. (+3/+1) lies 0.17 eV above the valence-band top and 1.59 eV below the conduction-band bottom. It takes more than one electron at once (negative U), and there the charge +2 lies 0.33 eV higher. (+1/−1) lies 0.66 eV above the valence-band top and 1.09 eV below the conduction-band bottom. It takes more than one electron at once (negative U), and there the charge 0 lies 0.12 eV higher.", "Counting from the valence-band top, the study from r²SCAN+rVV10's energies, in the same gap, has (+3/+1) at 0.10 eV; (+1/−1) at 0.60 eV.", "At a charge of −1, it has 3 As at 1.93 to 1.99 Å, where As had 3 As at 2.40 to 2.50 Å, and lies 0.5 Å off the site, and one As atom has moved 0.7 Å towards the defect's site. At a charge of +1, it has 3 As at 1.90 to 1.94 Å, where As had 3 As at 2.40 to 2.50 Å, and lies 0.4 Å off the site, and 3 As atoms have moved 0.8 to 0.9 Å off their sites. At a charge of +3, it has 3 As at 1.89 to 1.96 Å, where As had 3 As at 2.40 to 2.50 Å, and lies 0.5 Å off the site, and 4 As atoms have moved 0.8 to 0.9 Å off their sites.", "That near the valence-band top, and at so high a charge, (+3/+1) may not lie in the gap at all, given the error of the correction for the cell's size."], "on_the_method": {"known_error": "Only two deep acceptors' levels were checked, which were 0.06 and 0.13 eV deeper than measured."}}, "run_times": {"this_property": ["Our DFT code, r²SCAN single point (34 atoms, 12 k-points): 34 s on 4 vCPUs (AMD EPYC).", "Our DFT code, r²SCAN single point (34 atoms, 54 k-points): 30 s on 16 vCPUs (AMD EPYC).", "Our DFT code, r²SCAN single point with band energies, 3 runs (34 atoms, 12 k-points): from 56 s (bands at 49 k-points) to 66 s (bands at 55 k-points) on 16 vCPUs (AMD EPYC), summing to 3.1 min.", "Our DFT code, HSE06 single point with band energies (34 atoms, 6 k-points, bands at 6 k-points): 6.6 min on 32 vCPUs (AMD EPYC).", "Our DFT code, r²SCAN single point with band energies (34 atoms, 24 k-points, bands at 4 k-points): 23 s on 16 vCPUs (AMD EPYC).", "Our DFT code, r²SCAN DFPT Γ-point phonons, permittivity and Born charges with their ground state (34 atoms, 36 k-points, 60-point k-mesh for the density and further k-points of its own for the field's response): 13 min on 16 vCPUs (AMD EPYC).", "pydefect, finite-size charge corrections, 38 runs: 2 to 6 s each on 4 vCPUs (AMD EPYC), summing to 1.9 min.", "Its runs, timed or not, include those on the perfect crystal, and the semilocal search for the defect's structures."]}}